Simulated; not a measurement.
{"material": "Fd-3m LaRu₂(111) on Fm-3m Th(111)", "family": "joints between two conductors", "design": {"substrate": "Th", "film": "LaRu2", "fit": 1}, "method": "One abrupt interface between two stoichiometric slabs in vacuum, at 0 K, with the film strained to the substrate. Indices are on the axes of each space group's standard setting. Each crystal was relaxed beforehand in r²SCAN+rVV10 in VASP. The learned potential PET-MAD ranked its faces and endings, and with D3 chose the arrangement, and but for magnetic metals and some other magnets set the film's thinning and inner displacements and each slab's far face, which DFT holds as they are. r²SCAN+rVV10 in our DFT code (PAW, 480 eV, dipole correction) relaxed up to 6 Å on each side of the interface, and the same atoms of each slab alone, for up to three pairs of endings. The values are those of the pair with the highest work of separation less the cost of its two cuts, which is the potential's less what the bare slabs gain in DFT.", "check_against_measurements": {"summary": "The works were compared with published values for 30 pairs. The 6 pairs of solid elements, whose values rest on estimated surface energies, were 0.27 J/m² off (root mean square), but the 24 of a metal on a carbide, nitride or boride, mostly measured as liquid drops and then raised by 28% (the median by which the solid metals' calculated surface energies exceed their liquids' measured surface tensions), were 1.3 J/m² too high on average, and their differences hardly beat predicting none (1.15 against 1.26 J/m²). The work functions of 41 faces, nearly all of elements, were 0.31 eV off, and 0.11 eV too low on average. Works between other compounds, and the distance, are unchecked. About a fifth of the library was added after this comparison: most of its magnets, ordered alloys and semimetals, every crystal of over 24 atoms, and those with Pr, Nd or a noble gas.", "properties": {"work of separation": {"bar": "missed, with an error in a change of 1.18 J/m², against a bar of 0.45 and 1.44 for predicting no change", "least_change_taken_as_resolved": "1.45 J/m²"}, "contact potential": {"bar": "missed, with an error in a change of 0.41 eV, against a bar of 0.30 and 0.82 for predicting no change", "least_change_taken_as_resolved": "0.45 eV"}}}, "warnings": ["Nothing tests how far the two crystals would react in time, or whether this interface could be grown. Other faces, endings or oxygen contents can give very different values."], "caution": "Some of these results are doubtful; see the notes after them.", "substrate": {"formula": "Th", "space_group": "Fm-3m", "lattice_lengths_A": [5.022, 5.022, 5.022], "face": "(111)", "cells_in_the_ending": 1, "outer_planes_before_relaxing": "Th, Th at 2.9 Å", "bare_work_function_eV": 3.59}, "film": {"formula": "LaRu2", "space_group": "Fd-3m", "lattice_lengths_A": [7.657, 7.657, 7.657], "face": "(111)", "cells_in_the_ending": 1, "outer_planes_before_relaxing": "Ru, La at 0.6 Å, Ru₃ at 2.2 Å", "on_the_relaxed_bare_face": "each element's outermost atom lies at a depth of 0.0 Å for Ru and 0.0 Å for La", "note": "The lattice lengths are the unstrained crystal's, and the bare levels the strained film's.", "bare_work_function_eV": 2.82}, "fit": "3 cells of LaRu₂(111) on 7 of Th(111), with [11-2] along [2-31], in 76.4 Å² and 82 atoms; the film is strained by +0.2% and +0.2% in the plane and −0.1% along its normal", "values": {"work_of_separation_J_per_m2": 3.15, "shortest_distance_across_A": 2.41, "contact_potential_eV": -0.77}, "standard_errors": {}, "definitions": {"work_of_separation_J_per_m2": "The energy to part the interface into two relaxed slabs, with the film still strained.", "shortest_distance_across_A": "The shortest distance between an atom of the substrate and one of the film.", "contact_potential_eV": "The film's work function less the substrate's, on the bare faces that join."}, "search": ["the learned potential PET-MAD, with D3's dispersion, relaxed 64 placings of 2 pairs of endings, and has a work of separation of 3.34 J/m² for this one", "LaRu₂ ends, before relaxing and in one cell of its face, in Ru, La at 0.6 Å, Ru₃ at 2.2 Å"], "other_endings": ["in the same DFT with LaRu₂ ending in La, Ru₃ at 1.7 Å, which ranks 1.38 J/m² behind: contact potential −1.51 eV and work of separation 1.75 J/m², with a bare work function of 2.08 eV for LaRu₂ and Ru–Th nearest across (its joined cell's furthest atom, of Th, moved 1.49 Å; less sure, for a rearranged joined cell and a slab that may have changed form)"], "bonding": "shortest distance across 2.41 Å (Ru–Th, the film's atom first); contacts within 1.17 times their covalent radii and 0.7 Å of both atoms' shortest: Ru–Th 22.2 per nm² at 2.41–3.10 Å, La–Th 13.1 per nm² at 3.18–3.49 Å", "structure": {"cell_A": [[-1.776, 9.226, 0.0], [-7.102, -6.15, 0.0], [0.0, 0.0, 38.4]], "symbols": "Th Th Th Th Th Th Th Th Th Th Th Th Th Th Th Th Th Th Th Th Th Th Th Th Th Th Th Th La Ru Ru Ru La Ru La Ru Ru Ru La Ru La Ru Ru Ru La Ru La Ru Ru Ru La Ru La Ru Ru Ru La Ru La Ru Ru Ru La Ru La Ru Ru Ru La Ru La Ru Ru Ru La Ru La Ru Ru Ru La Ru", "substrate_atoms": 28, "positions_from_the_learned_potential_A": [[-3.55, 6.19, 7.58], [-3.55, -2.04, 10.33], [-5.49, -1.18, 13.41], [-5.44, -3.92, 15.91], [-3.55, 0.04, 7.58], [-5.33, 1.03, 10.33], [-7.08, 2.06, 13.92], [-6.6, -1.08, 17.92], [-7.1, -6.11, 7.58], [-1.78, 1.03, 10.33], [-3.56, 2.07, 13.03], [-4.18, 0.52, 15.92], [-1.78, 3.11, 7.58], [-3.55, 4.11, 10.33], [-5.09, 5.08, 13.4], [-4.62, 4.02, 17.94], [-5.33, 3.11, 7.58], [-7.1, 4.11, 10.33], [-7.1, -4.11, 13.03], [-1.14, 0.13, 17.93], [-5.33, -3.04, 7.58], [-7.1, -2.04, 10.33], [-1.76, 5.15, 13.03], [-1.77, 3.09, 15.86], [-7.1, 0.04, 7.58], [-1.78, 7.18, 10.33], [-1.82, -0.78, 13.41], [-2.75, 6.46, 15.92], [-1.12, -0.62, 30.82], [-3.92, 6.45, 29.32], [-3.88, -0.55, 29.26], [-8.21, 0.85, 29.33], [-1.24, 0.01, 27.6], [-3.61, -1.99, 27.1], [-2.41, 6.2, 26.53], [-5.09, -1.52, 24.89], [-5.04, 5.64, 24.91], [-2.37, -1.0, 24.85], [-2.36, 6.22, 23.19], [-1.19, 0.04, 22.64], [-3.55, -2.06, 22.11], [-7.96, -0.44, 20.54], [-2.64, 7.69, 20.33], [-3.57, 5.17, 20.56], [-3.53, -2.05, 18.8], [-2.32, 5.97, 18.26], [-6.44, -1.65, 30.82], [-7.47, -3.8, 29.32], [-2.11, 4.58, 29.26], [-4.66, -3.25, 29.33], [-6.56, -1.02, 27.6], [-1.84, 3.14, 27.1], [-5.96, -4.05, 26.53], [-3.31, 3.61, 24.89], [-1.49, 1.54, 24.91], [-7.69, -2.03, 24.85], [-5.84, -4.15, 23.2], [-6.54, -1.07, 22.64], [-1.77, 3.05, 22.43], [-6.2, 4.59, 20.33], [-6.14, -2.57, 20.58], [-7.04, -5.17, 20.54], [-1.76, 3.08, 19.4], [-6.06, -4.04, 18.27], [-4.67, 3.48, 30.82], [-5.69, 1.32, 29.32], [-7.43, 3.55, 29.26], [-2.88, 1.88, 29.33], [-4.79, 4.11, 27.6], [-7.16, 2.11, 27.1], [-4.19, 1.07, 26.53], [-8.64, 2.58, 24.89], [-6.82, 0.51, 24.91], [-5.92, 3.1, 24.85], [-4.21, 0.97, 23.2], [-4.68, 4.08, 22.63], [-7.09, 2.04, 22.04], [-2.68, 0.46, 20.58], [-4.49, 2.53, 20.55], [-5.33, 0.0, 20.31], [-7.09, 2.04, 18.58], [-3.98, 1.13, 18.27]], "relaxed_positions_A": [[-3.55, 6.19, 7.58], [-3.55, -2.04, 10.33], [-5.42, -1.06, 13.4], [-5.43, -3.76, 15.96], [-3.55, 0.04, 7.58], [-5.33, 1.03, 10.33], [-7.06, 2.06, 13.5], [-6.56, -0.98, 18.11], [-7.1, -6.11, 7.58], [-1.78, 1.03, 10.33], [-3.57, 2.04, 13.06], [-4.04, 0.45, 15.96], [-1.78, 3.11, 7.58], [-3.55, 4.11, 10.33], [-5.23, 5.09, 13.35], [-4.69, 4.02, 18.11], [-5.33, 3.11, 7.58], [-7.1, 4.11, 10.33], [-7.03, -4.12, 13.07], [-1.06, 0.08, 18.12], [-5.33, -3.04, 7.58], [-7.1, -2.04, 10.33], [-1.78, 5.18, 13.08], [-1.75, 3.14, 15.85], [-7.1, 0.04, 7.58], [-1.78, 7.18, 10.33], [-1.75, -0.94, 13.33], [-2.86, 6.44, 15.96], [-1.05, -0.61, 30.93], [-3.86, 6.46, 29.43], [-3.82, -0.54, 29.37], [-8.15, 0.86, 29.44], [-1.18, 0.01, 27.71], [-3.55, -1.98, 27.21], [-2.35, 6.21, 26.64], [-5.03, -1.51, 25.0], [-4.98, 5.65, 25.02], [-2.31, -0.99, 24.96], [-2.33, 6.2, 23.37], [-1.17, 0.04, 22.68], [-3.53, -2.03, 22.31], [-7.98, -0.47, 20.59], [-2.61, 7.69, 20.51], [-3.51, 5.2, 20.63], [-3.52, -2.03, 19.03], [-2.37, 6.06, 18.3], [-6.38, -1.64, 30.93], [-7.41, -3.79, 29.43], [-2.05, 4.59, 29.37], [-4.6, -3.24, 29.44], [-6.5, -1.01, 27.71], [-1.78, 3.15, 27.21], [-5.9, -4.04, 26.64], [-3.25, 3.62, 25.0], [-1.43, 1.55, 25.02], [-7.63, -2.02, 24.96], [-5.85, -4.12, 23.36], [-6.51, -1.05, 22.68], [-1.75, 3.08, 22.41], [-6.19, 4.61, 20.52], [-6.14, -2.59, 20.63], [-7.0, -5.13, 20.58], [-1.74, 3.09, 19.35], [-5.92, -4.02, 18.31], [-4.61, 3.49, 30.93], [-5.63, 1.33, 29.43], [-7.37, 3.56, 29.37], [-2.82, 1.89, 29.44], [-4.73, 4.12, 27.71], [-7.1, 2.12, 27.21], [-4.13, 1.08, 26.64], [-8.58, 2.59, 25.0], [-6.75, 0.52, 25.02], [-5.86, 3.11, 24.96], [-4.14, 1.02, 23.36], [-4.68, 4.11, 22.68], [-7.07, 2.05, 22.27], [-2.67, 0.51, 20.64], [-4.43, 2.52, 20.57], [-5.31, 0.04, 20.5], [-7.07, 2.05, 18.93], [-4.0, 1.04, 18.3]], "largest_force_eV_per_A": 0.074}, "notes_on_the_results": {"warnings": ["The joined cell has rearranged, moving an atom of Th in Th by 2.3 Å, and another search could end elsewhere.", "The crystals have begun to react or mix, and the values include that. These atoms have lost at least half of their shortest bonds to their own crystal, and are bonded to the other: 3 Th of Th (from Th to Ru)."]}, "run_times": ["structure search with the learned potential PET-MAD and D3 (82 atoms): 233 s on 16 vCPUs (AMD EPYC).", "r²SCAN+rVV10 relaxation of a slab in our DFT code (82 atoms): 331 s on 16 vCPUs (AMD EPYC).", "r²SCAN+rVV10 single point of a slab in our DFT code (82 atoms): 425 s on 16 vCPUs (AMD EPYC).", "r²SCAN+rVV10 relaxation of a slab in our DFT code, 4 runs (28 to 82 atoms): 77 to 1,095 s each on 16 vCPUs (AMD EPYC).", "r²SCAN+rVV10 single point of a slab in our DFT code, 4 runs (28 to 82 atoms): 58 to 878 s each on 16 vCPUs (AMD EPYC, Intel Xeon)."]}